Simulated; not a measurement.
{"formula": "Ba2SrPt4Sn3", "space_group": "P-4m2", "property": "Mössbauer parameters", "of": {"nucleus": "119Sn"}, "method": {"name": "r²SCAN", "program": "dft", "known_error": "In our tests its isomer shifts missed 27 measured ones by 0.12 mm/s on average, and its splittings were typically a quarter off, and too large for tin(II)."}, "notes": ["The parameters are for atoms at rest. Velocities are for the γ ray of 23.87 keV. The splitting has the sign of eQVzz, for the excited level's tabulated quadrupole moment Q of −132 mb (Stone, IAEA, INDC(NDS)-0833, 2021). A site's number counts its element's sites in the structure's order.", "The isomer shift is against CaSnO₃ or SnO₂, from the density at the nucleus by a straight line that is fitted to the measured shifts of 27 sites. How well it ranks similar crystals hasn't been tested.", "Spin–orbit coupling is left out, which can move the gradients at and beside Pt and Sn. In our tests it moved some heavy elements' by next to nothing, and Bi's in Bi₂Se₃ by over half."], "values": {"sites": {"Sn1": {"isomer_shift_mm_per_s": 1.87, "quadrupole_splitting_mm_per_s": -0.29, "Vzz_1e21_V_per_m2": 3.53, "asymmetry": 0, "Vzz_axis": "along c"}, "Sn2": {"isomer_shift_mm_per_s": 1.71, "quadrupole_splitting_mm_per_s": 0.29, "Vzz_1e21_V_per_m2": -3.49, "asymmetry": 0.18, "Vzz_axis": "along c (towards a neighbouring Pt)"}}, "mean_isomer_shift_mm_per_s": 1.77}, "structure": {"cell": {"a": 4.794, "c": 11.172}, "sites": [["Ba", "2g", 0, 0.5, 0.2675], ["Sr", "1a", 0, 0, 0], ["Pt", "1c", 0.5, 0.5, 0.5], ["Pt", "1d", 0, 0, 0.5], ["Pt", "2g", 0, 0.5, 0.8518], ["Sn", "1b", 0.5, 0.5, 0], ["Sn", "2g", 0, 0.5, 0.6125]], "relaxed_in": "r²SCAN", "starting_structure": "a calculated one from the Alexandria database"}, "ground_state": {"method": "r²SCAN", "program": "dft", "energy_above_hull_meV_per_atom": 94, "magnetic_order": "none"}, "notes_on_the_results": {"notes": ["By Löwdin's projections, Sn1's valence shell holds 1.35 s and 2.83 p electrons, of which the p orbital along the axis of Vzz holds 0.93 electrons, and the two across it 0.95 each on average; Sn2's valence shell holds 1.39 s and 2.73 p electrons, of which the p orbital along the axis of Vzz holds 0.93 electrons, and the two across it 0.90 each on average. These counts move charge from anions to cations, so they compare only between sites with like neighbours, and to about 0.03 electron. In our tests an imbalance of under 0.2 electron followed the gradient poorly. In a few test crystals an s electron was worth about +3.6 mm/s of shift, and a p electron −0.4."]}, "run_times": {"this_property": ["r²SCAN single point with electric field gradients, 2 runs (10 atoms): 16 s (726 k-points) and 32 s (1,440 k-points) on 16 vCPUs (AMD EPYC).", "r²SCAN single point (10 atoms, 384 k-points): 80 s on 4 vCPUs (Intel Xeon).", "Together these used 18 vCPU-minutes."]}}